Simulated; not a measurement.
{"formula": "Fe5CuAl6", "space_group": "Cmmm", "property": "magnetic ground state among collinear orders", "method": {"name": "r²SCAN", "program": "dft", "known_error": "On metals of V to Ni other than oxides and halides in our tests, it told rightly whether a magnet has a net moment or is an antiferromagnet in 82 of 96, made strong magnets' net moments 14% too large on average, and gave moments to 13 of 22 that have no magnetic order. Its competing phases and elements may have used any of our builds. Put on one zero, their energies agreed within 0.13 meV per atom in nine of ten, but about one magnetic run in fifty ended in another state."}, "notes": ["The moments are spins alone, and a site's is that within a sphere whose radius is about 0.4 of its atom's shortest bond.", "A label such as Fe1 counts that element's sites, in the structure's order.", "The polarisation is averaged over about 0.1 eV.", "Moments that are too large can reverse the polarisation's sign, as they do in iron.", "r²SCAN puts the magnetic metals Cr, Fe and Co too low in energy beside many of their compounds, so one that has been made can seem unstable, most of all where that element is among its competing phases.", "In our tests r²SCAN made most magnetic metals' net moments too large, a few by over half. A weak moment can be several times too large, and even a large one may not be real."], "caution": "Some of these results are doubtful; see the notes after them.", "values": {"magnetic_order": "ferrimagnetic", "kind_of_order_is_decided_in_this_method": true, "net_moment_μB_per_formula_unit": 3.1, "magnetisation_T": 0.24, "site_moments_μB": {"Fe1": 2.48, "Fe2": 2.53, "Fe3": -2.19, "Cu": 0.05}, "spin_polarisation_at_fermi_level_percent": 14, "list_of_orders": [{"order": "the ground state's order (spins opposed in none of the Fe2–Fe2 pairs at 2.64 Å, none of the Fe1–Fe2 pairs at 2.64 Å, none of the Fe3–Fe3 pairs at 2.67 Å and all of the Fe2–Fe3 pairs at 3.65 Å)", "energy_meV_per_magnetic_atom": -64}, {"order": "parallel spins", "energy_meV_per_magnetic_atom": 0}, {"order": "spins opposed in none of the Fe2–Fe2 pairs at 2.64 Å, none of the Fe1–Fe2 pairs at 2.64 Å, all of the Fe3–Fe3 pairs at 2.67 Å and half of the Fe2–Fe3 pairs at 3.65 Å", "energy_meV_per_magnetic_atom": 2.2}, {"order": "spins opposed in all of the Fe2–Fe2 pairs at 2.64 Å, none of the Fe1–Fe2 pairs at 2.64 Å, none of the Fe3–Fe3 pairs at 2.67 Å and half of the Fe2–Fe3 pairs at 3.65 Å", "energy_meV_per_magnetic_atom": 44}]}, "structure": {"cell": {"a": 3.724, "b": 11.256, "c": 7.302}, "sites": [["Fe", "2a", 0, 0, 0], ["Fe", "4i", 0, 0.3331, 0], ["Fe", "4j", 0, 0.3349, 0.5], ["Cu", "2d", 0, 0, 0.5], ["Al", "4l", 0, 0.5, 0.2514], ["Al", "8n", 0, 0.1667, 0.2548]], "relaxed_in": "r²SCAN", "starting_structure": "a calculated one from the Alexandria database"}, "ground_state": {"method": "r²SCAN", "program": "dft", "energy_above_hull_meV_per_atom": 21}, "notes_on_the_results": {"notes": ["By their coarse meshes of k-points, the list's energies can be several meV off.", "The crystal's relaxation moved far from the starting structure.", "Spins are parallel out to 2.67 Å, and opposed in all of the Fe2–Fe3 pairs at 3.65 Å and in none of the Fe3–Fe3 pairs at 3.72 Å.", "This is the lowest state found from 50 collinear starts. The list's distances and energies, per Fe, are from rougher runs with fewer k-points, on one structure close to the final one. With the two compared states relaxed and with the full k-points, this state lies 27 meV per Fe below parallel spins. The list leaves out further states, from +56 up."]}}